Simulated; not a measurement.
{"formula": "In2CrF6", "space_group": "P-1", "property": "orbital make-up of the electronic states", "method": {"name": "r²SCAN+U (U = 1 eV on Cr), with Löwdin's projections of the states", "program": "our DFT code", "known_error": "In our tests on eleven compounds of Cr to Ni, VASP's U, which acts on other orbitals than our DFT code's, gave the d states 1 to 9 points more of the valence edge, in one made the lowest empty state another band's, and moved the d states' centre up by up to 0.4 eV and the anion's p down by up to 0.6 in the five where those were compared, while another choice of orbitals often changes a share by 10 to 60% of itself."}, "notes": ["Our DFT code projects the states on free atoms' orbitals, made orthogonal by Löwdin's method, and our own script averages over energy, so counts and shares are approximate.", "A shell's centre is the mean energy of the middle 80% of its filled states, over all its element's atoms, and its marks are the means around their 10% and 90% points. Its count includes its share of the bonds, so a formally empty shell has one too.", "What a shell has below the lowest energy that is counted, as in the 2s bands of N, O and F, is left out, so its count can be short.", "Energies are from the valence-band top, and states are counted down to −12 eV, or −17 for In 5s. A shell may have gaps between its marks, so its centre is a mean and needn't be a level. Weight in a distant band can pull a mark far out, and the centre too.", "The U lowers the filled states of the shell that it acts on and raises the empty ones, so these figures depend on its size.", "The shares of the highest filled and the lowest empty state are means over any states that are degenerate with them. Those within 0.3 eV can differ, since a flatter band nearby can outweigh that state.", "The rest of the states lies in shells that aren't named, such as most elements' outer s, or in no orbital, as between the atoms. Most metals' empty p shells aren't projected on, so their neighbours' counts and shares take in part of that weight.", "These states are calculated without spin–orbit coupling, which would split In 5p.", "The remaining notes are on the crystal's structure and ground state.", "In our tests on five chlorides and bromides, the gap in r²SCAN with a U was up to 1.5 eV too narrow. We have tested no fluoride, whose gap may be several eV too narrow.", "r²SCAN+U can choose the wrong magnetic order, or give one to a crystal that really has none."], "caution": "The crystal's structure or ground state is in some doubt; see the notes after the results.", "structure": {"cell": {"a": 5.263, "b": 5.101, "c": 5.265, "alpha": 102.16, "beta": 95.75, "gamma": 85.65}, "sites": [["In", "2i", 0.3381, 0.3259, 0.5509], ["Cr", "1a", 0, 0, 0], ["F", "2i", 0.0373, 0.7324, 0.6607], ["F", "2i", 0.1711, 0.2736, 0.8737], ["F", "2i", 0.3687, 0.9448, 0.2792]], "relaxed_in": "r²SCAN+U (U = 1 eV on Cr)", "starting_structure": "a calculated one from the Alexandria database"}, "values": {"filled_shells": {"In 5s": {"electrons_per_atom": 0.8, "centre_eV": -5.96, "lower_mark_eV": -8.8, "upper_mark_eV": -2.6}, "In 5p": {"electrons_per_atom": 0.8, "centre_eV": -5.36, "lower_mark_eV": -7.5, "upper_mark_eV": -2.7}, "Cr 3d": {"electrons_per_atom": 4.3, "centre_eV": -1.65, "lower_mark_eV": -6.4, "upper_mark_eV": -0.1}, "F 2p": {"electrons_per_atom": 5.6, "centre_eV": -6.05, "lower_mark_eV": -7.7, "upper_mark_eV": -5.0}}, "shares_within_0.3_eV_of_the_valence_band_top_percent": {"Cr 3d": 81, "F 2p": 11, "In 5p": 1, "In 5s": 1, "the rest": 6}, "shares_within_0.3_eV_of_the_conduction_band_bottom_percent": {"In 5s": 53, "Cr 3d": 22, "F 2p": 10, "In 5p": 5, "the rest": 10}, "shares_of_the_highest_filled_state_percent": {"Cr 3d": 80, "F 2p": 12, "In 5p": 1, "the rest": 6}, "shares_of_the_lowest_empty_state_percent": {"In 5s": 48, "Cr 3d": 29, "F 2p": 7, "In 5p": 6, "the rest": 10}}, "ground_state": {"method": "r²SCAN+U", "program": "our DFT code", "energy_above_hull_meV_per_atom": 48, "magnetic_order": "antiferromagnetic"}, "notes_on_the_results": {"notes": ["The remaining notes are on the crystal's structure and ground state.", "The electrons with a U may settle in several states, and this is the lowest that a search found in this cell."]}, "run_times": {"this_property": ["Our DFT code, r²SCAN+U single point with density of states (18 atoms, 60 k-points, 693-point k-mesh for the density of states, spin-polarised): 63 s on 16 vCPUs (AMD EPYC)."]}}